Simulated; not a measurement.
{"formula": "Sn2S3", "space_group": "P2_1/m", "property": "lattice thermal conductivity", "of": {"temperature_K": 600}, "method": {"name": "the phonons' Boltzmann equation with three-phonon, four-phonon and isotope scattering, and wave-like tunnelling between branches, on forces from r²SCAN+rVV10", "program": "The DFT code, phono3py 4.13 and FourPhonon 1.3, with our own scripts for the force constants", "known_error": "In our test of r²SCAN+rVV10 near 300 K on 14 crystals of layers or chains, and none of molecules, it was typically a factor of 1.4 from the measured value, and mostly too high."}, "notes": ["The conductivity is a mean over directions, for the perfect lattice as it is at 0 K, whether or not that survives to this temperature.", "The force constants were fitted to the forces in 142 randomly displaced supercells, with Born charges found by perturbation theory with r²SCAN.", "The strongest bonds set the cubic forces' share, which says little of a loosely held atom.", "The carriers' medians are weighted by the heat that each mode carries, and that of the free path needn't be the product of the other two. These medians follow whichever modes still carry the heat, so more scattering can raise them.", "Branches are counted from the lowest at each wavevector.", "The phonons' mesh has 1,071 wavevectors, and a listed mode's share of the heat is that of all its equivalent wavevectors together. The modes nearest Γ also stand for the longer waves that the mesh misses, so their shares, and those of the lowest frequencies, depend on the mesh. The four-phonon rates are sampled at random, so the lifetime and share of a mode that is scattered mostly that way can be far off.", "Tunnelling between branches is in the conductivity, and is left out of the shares of the heat and of the medians.", "An element's sites are numbered in the order in which the structure lists them.", "Wavevectors q are in the reciprocal axes of the conventional cell.", "The values leave out spin–orbit coupling."], "caution": "Some of these results are doubtful; see the notes after them.", "structure": {"cell": {"a": 7.651, "b": 3.755, "c": 8.511, "beta": 98.19}, "sites": [["Sn", "2e", 0.1163, 0.25, 0.3408], ["Sn", "2e", 0.6715, 0.25, 0.1319], ["S", "2e", 0.1152, 0.25, 0.8987], ["S", "2e", 0.5564, 0.25, 0.8297], ["S", "2e", 0.7972, 0.25, 0.4401]], "relaxed_in": "r²SCAN+rVV10", "starting_structure": "a calculated one from the Alexandria database"}, "values": {"conductivity_W_per_m_K": 1.2, "conductivity_by_axis_W_per_m_K": {"a": null, "b": 2.0, "c": null}, "principal_conductivities_W_per_m_K": [null, null, 2.0], "isotopically_pure_conductivity_W_per_m_K": 1.2, "conductivity_in_100_nm_grains_W_per_m_K": 1.0, "frequency_below_which_heat_is_carried_in_100_nm_grains_cm-1": {"50%": 41, "90%": 134}, "percent_of_heat_by_the_lowest_three_branches_in_100_nm_grains": 59, "lattice_thermal_diffusivity_mm2_per_s": 0.72, "isochoric_heat_capacity_MJ_per_m3_K": 1.68, "heat_carriers": {"median_free_path_nm": 9.8, "median_speed_km_per_s": 2.0, "median_lifetime_ps": 5.2, "percent_of_heat_capacity_that_carries_half_the_heat": 1.2}, "frequency_below_which_heat_is_carried_cm-1": {"50%": 33, "90%": 112}, "percent_of_heat_by_frequency_cm-1": {"0 to 20": 26, "20 to 40": 32, "40 to 60": 15, "60 to 80": 7, "80 to 100": 7, "100 to 120": 3, "120 to 140": 2, "140 to 160": 2, "160 to 180": 0, "180 to 200": 0, "over 200": 5}, "percent_of_heat_by_branch": {"1": 27, "2": 19, "3": 20, "4": 5, "5": 4, "6": 2, "7 to 30": 22}, "modes_that_carry_the_most_heat": [{"branch": 1, "at": "q = (0, 0, 1/7)", "equivalent_wavevectors": 2, "frequency_cm-1": 10, "speed_km_per_s": 2.3, "lifetime_ps": 72, "percent_of_heat": 2.6}, {"branch": 3, "at": "q = (1/9, 0, 0)", "equivalent_wavevectors": 2, "frequency_cm-1": 16, "speed_km_per_s": 4.2, "lifetime_ps": 25, "percent_of_heat": 2.4}, {"branch": 3, "at": "q = (0, 1/17, 0)", "equivalent_wavevectors": 2, "frequency_cm-1": 26, "speed_km_per_s": 4.8, "lifetime_ps": 16, "percent_of_heat": 2.3}, {"branch": 1, "at": "q = (1/9, 0, 0)", "equivalent_wavevectors": 2, "frequency_cm-1": 9, "speed_km_per_s": 2.4, "lifetime_ps": 65, "percent_of_heat": 2.1}, {"branch": 3, "at": "q = (1/9, 1/17, 0)", "equivalent_wavevectors": 4, "frequency_cm-1": 31, "speed_km_per_s": 4.3, "lifetime_ps": 10, "percent_of_heat": 1.9}, {"branch": 2, "at": "q = (0, 1/17, 0)", "equivalent_wavevectors": 2, "frequency_cm-1": 14, "speed_km_per_s": 2.6, "lifetime_ps": 43, "percent_of_heat": 1.8}, {"branch": 1, "at": "q = (1/9, 0, −1/7)", "equivalent_wavevectors": 2, "frequency_cm-1": 9, "speed_km_per_s": 2.3, "lifetime_ps": 51, "percent_of_heat": 1.6}, {"branch": 3, "at": "q = (0, 0, 1/7)", "equivalent_wavevectors": 2, "frequency_cm-1": 21, "speed_km_per_s": 4.2, "lifetime_ps": 13, "percent_of_heat": 1.5}], "heat_capacity_weighted_anharmonic_linewidth_percent_of_frequency": 7.1, "cubic_forces_at_classical_thermal_displacements_percent_of_harmonic": 26, "four_phonon_percent_of_heat_carrying_phonons_scattering": 17, "tunnelling_percent_of_conductivity": 19}, "ground_state": {"method": "r²SCAN+rVV10", "program": "dft", "energy_above_hull_meV_per_atom": 72, "magnetic_order": "none"}, "notes_on_the_results": {"notes": ["The direction of the lowest principal value lies 27° from a.", "The lowest value by direction isn't settled, since much of it is tunnelling between modes, which this method overestimates across weakly bound layers or chains. So only the highest counts as a value.", "The conductivity would be 18% higher without four-phonon scattering, and 1% lower in the relaxation-time approximation.", "Our own correction for the longest sound waves, which phono3py's mesh samples poorly, gives 10% of the conductivity.", "The grains' walls are taken to scatter every phonon. The conductivity in grains includes 0.23 W/(m K) of tunnelling, which was calculated again with the walls' scattering added to the modes' widths.", "Tunnelling isn't calculated again for the mean values without four-phonon scattering and with one isotope of each element, but is held at 0.23 W/(m K).", "By the fitted force constants, the lowest optical mode at Γ is 32 cm⁻¹, moving the atoms mostly along b, with 82% of its kinetic energy on Sn (53% on Sn1 and 29% on Sn2) and 18% on S; and the lowest mode of the waves that double the cell, at q = (1/2, 0, 1/2), is 18 cm⁻¹, with 73% of its kinetic energy on Sn (39% on Sn2 and 35% on Sn1) and 27% on S. Under 40 cm⁻¹ the fit can be off by tens of cm⁻¹, and can hide a weak instability. A mode can be low because its atoms are heavy, so these shares needn't show which atom is held most loosely.", "At 600 K its phonons are strongly damped. Heat then also shifts their frequencies, which is left out, and can change the value by a third or more.", "A separate calculation of its harmonic spectrum, by frozen waves, found no imaginary mode at its own wavevectors.", "The remaining notes are on the crystal's structure and ground state.", "The crystal lies 72 meV per atom above another structure of this formula, a measured one (COD 9011236) in space group Pnma.", "At its size, the gap in r²SCAN+rVV10 is typically 20 to 40% too narrow, by our tests, and can be under half the real one."]}, "run_times": {"this_property": ["Drawing of randomly displaced supercells: 1 s on 4 vCPUs (Intel Xeon).", "r²SCAN+rVV10 single point, 118 runs: from 7 s (40 atoms, 5 k-points) to 31 s (50 atoms, 18 k-points) on 16 vCPUs (AMD EPYC), summing to 23 min.", "r²SCAN+rVV10 single point, 28 runs (30 atoms, 2×2×2 k-mesh): 16 to 26 s each on 4 vCPUs (AMD EPYC), summing to 9.2 min.", "r²SCAN DFPT permittivity and Born charges with their ground state (10 atoms, 96 k-points, 490-point k-mesh for the density and further k-points of its own for the field's response): 3.5 min on 16 vCPUs (AMD EPYC).", "phono3py and FourPhonon, phonon Boltzmann transport with three-phonon scattering and randomly sampled four-phonon processes, after a fit of force constants to given forces (10 atoms, 1,071 three-phonon q-points): 7.2 min on 16 vCPUs (AMD EPYC).", "Together these used 9.7 vCPU-hours."]}}